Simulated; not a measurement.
{"series": "Ions by the loss of Cl from CCl3X, in the gas", "what_changes": "the ligand X", "about": "These values are gathered from the members' own records, and the series may have further members that aren't given here. A pair of members is compared in the methods that have both. The methods disagree on it if two put it in opposite orders, each by more than any stated margin, and it's otherwise too close to tell if one is within that margin. Signs are counted likewise. A percentage is null where the mean size is within the margin. Agreement between methods doesn't show that they're right.", "quantities": [{"quantity": "the threshold at 0 K of dissociative attachment, with the electron on what is lost, in eV", "methods_and_checks": ["A threshold is the least energy that an electron has to bring for the parts at rest, with no barrier or resonance calculated, and a negative one means that the step gives out energy. Single points in PySCF, in a triple-zeta basis with diffuse functions (quadruple zeta for CCSD(T)), on ωB97X-D3(BJ) structures, with a shared spin–orbit shift and, unless the value is vertical, zero-point energy. A member may never have been made. Each ion has the lowest form that any start reached. Other isomers weren't searched for, and may lie lower. Thresholds of attachment aren't checked against measurements."], "members": [{"member": "e⁻ + CHCl3 → CHCl2 + Cl⁻ (X = H)", "ωB97M-V": -0.42, "PBE0-D3(BJ)": -0.46, "r²SCAN-D4": -0.6, "B2GP-PLYP-D3(BJ)": -0.46, "CCSD(T)": -0.39}, {"member": "e⁻ + CFCl3 → CFCl2 + Cl⁻ (X = F)", "ωB97M-V": -0.35, "PBE0-D3(BJ)": -0.43, "r²SCAN-D4": -0.54, "B2GP-PLYP-D3(BJ)": -0.43, "CCSD(T)": -0.33}, {"member": "e⁻ + CCl4 → CCl3 + Cl⁻ (X = Cl)", "ωB97M-V": -0.66, "PBE0-D3(BJ)": -0.75, "r²SCAN-D4": -0.87, "B2GP-PLYP-D3(BJ)": -0.71, "CCSD(T)": -0.62}, {"member": "e⁻ + CCl3Br → CCl2Br + Cl⁻ (X = Br)", "ωB97M-V": -0.66, "PBE0-D3(BJ)": -0.74, "r²SCAN-D4": -0.86, "B2GP-PLYP-D3(BJ)": -0.7, "CCSD(T)": -0.62}, {"member": "e⁻ + CCl3I → CCl2I + Cl⁻ (X = I)", "ωB97M-V": -0.69, "PBE0-D3(BJ)": -0.77, "r²SCAN-D4": -0.9, "B2GP-PLYP-D3(BJ)": -0.72, "CCSD(T)": -0.66}], "agreement": {"margin": 0.05, "all methods": {"on_each_member's_sign": {"agree": 5, "disagree": 0}, "on_each_pair's_order": {"agree": 6, "disagree": 0, "too_close_to_tell": 4}}, "PBE0-D3(BJ) against ωB97M-V": {"on_each_member's_sign": {"agree": 5, "disagree": 0}, "on_each_pair's_order": {"agree": 6, "disagree": 0, "too_close_to_tell": 4}, "mean_difference": -0.074, "mean_absolute_difference_as_percent_of_the_mean_size": 13.3, "mean_absolute_difference_in_changes_between_members_as_percent_of_their_mean_size": 10.9}, "r²SCAN-D4 against ωB97M-V": {"on_each_member's_sign": {"agree": 5, "disagree": 0}, "on_each_pair's_order": {"agree": 7, "disagree": 0, "too_close_to_tell": 3}, "mean_difference": -0.198, "mean_absolute_difference_as_percent_of_the_mean_size": 35.6, "mean_absolute_difference_in_changes_between_members_as_percent_of_their_mean_size": 8.7}, "B2GP-PLYP-D3(BJ) against ωB97M-V": {"on_each_member's_sign": {"agree": 5, "disagree": 0}, "on_each_pair's_order": {"agree": 6, "disagree": 0, "too_close_to_tell": 4}, "mean_difference": -0.048, "mean_absolute_difference_as_percent_of_the_mean_size": 8.6, "mean_absolute_difference_in_changes_between_members_as_percent_of_their_mean_size": 12.0}, "CCSD(T) against ωB97M-V": {"on_each_member's_sign": {"agree": 5, "disagree": 0}, "on_each_pair's_order": {"agree": 7, "disagree": 0, "too_close_to_tell": 3}, "mean_difference": 0.032, "mean_absolute_difference_as_percent_of_the_mean_size": 5.8, "mean_absolute_difference_in_changes_between_members_as_percent_of_their_mean_size": 5.4}}}, {"quantity": "the threshold at 0 K of dissociative ionisation, in eV", "methods_and_checks": ["A threshold is the least energy that an electron has to bring for the parts at rest, with no barrier or resonance calculated, and a negative one means that the step gives out energy. Single points in PySCF, in a triple-zeta basis with diffuse functions (quadruple zeta for CCSD(T)), on ωB97X-D3(BJ) structures, with a shared spin–orbit shift and, unless the value is vertical, zero-point energy. A member may never have been made. Each ion has the lowest form that any start reached. Other isomers weren't searched for, and may lie lower. The check that follows covers only the members that are marked as within it. On 16 measured thresholds of dissociative ionisation (of halomethanes, three hydrides and three carbonyls), ωB97M-V is off by a mean of 0.25 eV (2.1%), which passes the limit of 3% that was set beforehand, as do its trends."], "members": [{"member": "e⁻ + CFCl3 → CFCl2⁺ + Cl + 2 e⁻ (X = F)", "note": "It's within the check.", "ωB97M-V": 11.33, "PBE0-D3(BJ)": 11.32, "r²SCAN-D4": 11.25, "B2GP-PLYP-D3(BJ)": 11.26, "CCSD(T)": 11.39}, {"member": "e⁻ + CCl3Br → CCl2Br⁺ + Cl + 2 e⁻ (X = Br)", "note": "It's within the check.", "ωB97M-V": 10.84, "PBE0-D3(BJ)": 10.76, "r²SCAN-D4": 10.66, "B2GP-PLYP-D3(BJ)": 10.72, "CCSD(T)": 10.88}, {"member": "e⁻ + CCl3I → CCl2I⁺ + Cl + 2 e⁻ (X = I)", "note": "It's within the check.", "ωB97M-V": 10.68, "PBE0-D3(BJ)": 10.59, "r²SCAN-D4": 10.47, "B2GP-PLYP-D3(BJ)": 10.54, "CCSD(T)": 10.67}], "agreement": {"margin": 0.05, "all methods": {"on_each_member's_sign": {"agree": 3, "disagree": 0}, "on_each_pair's_order": {"agree": 3, "disagree": 0}}, "PBE0-D3(BJ) against ωB97M-V": {"on_each_member's_sign": {"agree": 3, "disagree": 0}, "on_each_pair's_order": {"agree": 3, "disagree": 0}, "mean_difference": -0.06, "mean_absolute_difference_as_percent_of_the_mean_size": 0.5, "mean_absolute_difference_in_changes_between_members_as_percent_of_their_mean_size": 12.3}, "r²SCAN-D4 against ωB97M-V": {"on_each_member's_sign": {"agree": 3, "disagree": 0}, "on_each_pair's_order": {"agree": 3, "disagree": 0}, "mean_difference": -0.157, "mean_absolute_difference_as_percent_of_the_mean_size": 1.4, "mean_absolute_difference_in_changes_between_members_as_percent_of_their_mean_size": 20.0}, "B2GP-PLYP-D3(BJ) against ωB97M-V": {"on_each_member's_sign": {"agree": 3, "disagree": 0}, "on_each_pair's_order": {"agree": 3, "disagree": 0}, "mean_difference": -0.11, "mean_absolute_difference_as_percent_of_the_mean_size": 1.0, "mean_absolute_difference_in_changes_between_members_as_percent_of_their_mean_size": 10.8}, "CCSD(T) against ωB97M-V": {"on_each_member's_sign": {"agree": 3, "disagree": 0}, "on_each_pair's_order": {"agree": 3, "disagree": 0}, "mean_difference": 0.03, "mean_absolute_difference_as_percent_of_the_mean_size": 0.3, "mean_absolute_difference_in_changes_between_members_as_percent_of_their_mean_size": 10.8}}}, {"quantity": "the threshold at 0 K of dissociative attachment, with the electron on what remains, in eV", "methods_and_checks": ["A threshold is the least energy that an electron has to bring for the parts at rest, with no barrier or resonance calculated, and a negative one means that the step gives out energy. Single points in PySCF, in a triple-zeta basis with diffuse functions (quadruple zeta for CCSD(T)), on ωB97X-D3(BJ) structures, with a shared spin–orbit shift and, unless the value is vertical, zero-point energy. A member may never have been made. Each ion has the lowest form that any start reached. Other isomers weren't searched for, and may lie lower. Thresholds of attachment aren't checked against measurements."], "members": [{"member": "e⁻ + CFCl3 → CFCl2⁻ + Cl (X = F)", "ωB97M-V": 1.17, "PBE0-D3(BJ)": 1.25, "r²SCAN-D4": 1.1, "B2GP-PLYP-D3(BJ)": 1.12, "CCSD(T)": 1.1}, {"member": "e⁻ + CCl3Br → CCl2Br⁻ + Cl (X = Br)", "ωB97M-V": 0.83, "PBE0-D3(BJ)": 0.84, "r²SCAN-D4": 0.68, "B2GP-PLYP-D3(BJ)": 0.77, "CCSD(T)": 0.71}, {"member": "e⁻ + CCl3I → CCl2I⁻ + Cl (X = I)", "ωB97M-V": 0.75, "PBE0-D3(BJ)": 0.74, "r²SCAN-D4": 0.56, "B2GP-PLYP-D3(BJ)": 0.69, "CCSD(T)": 0.63}], "agreement": {"margin": 0.05, "all methods": {"on_each_member's_sign": {"agree": 3, "disagree": 0}, "on_each_pair's_order": {"agree": 3, "disagree": 0}}, "PBE0-D3(BJ) against ωB97M-V": {"on_each_member's_sign": {"agree": 3, "disagree": 0}, "on_each_pair's_order": {"agree": 3, "disagree": 0}, "mean_difference": 0.0267, "mean_absolute_difference_as_percent_of_the_mean_size": 3.6, "mean_absolute_difference_in_changes_between_members_as_percent_of_their_mean_size": 21.4}, "r²SCAN-D4 against ωB97M-V": {"on_each_member's_sign": {"agree": 3, "disagree": 0}, "on_each_pair's_order": {"agree": 3, "disagree": 0}, "mean_difference": -0.137, "mean_absolute_difference_as_percent_of_the_mean_size": 14.9, "mean_absolute_difference_in_changes_between_members_as_percent_of_their_mean_size": 28.6}, "B2GP-PLYP-D3(BJ) against ωB97M-V": {"on_each_member's_sign": {"agree": 3, "disagree": 0}, "on_each_pair's_order": {"agree": 3, "disagree": 0}, "mean_difference": -0.0567, "mean_absolute_difference_as_percent_of_the_mean_size": 6.2, "mean_absolute_difference_in_changes_between_members_as_percent_of_their_mean_size": 2.4}, "CCSD(T) against ωB97M-V": {"on_each_member's_sign": {"agree": 3, "disagree": 0}, "on_each_pair's_order": {"agree": 3, "disagree": 0}, "mean_difference": -0.103, "mean_absolute_difference_as_percent_of_the_mean_size": 11.3, "mean_absolute_difference_in_changes_between_members_as_percent_of_their_mean_size": 11.9}}}]}